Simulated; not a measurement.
{"material": "YC₂ on GaN(000-1)", "family": "contacts to nitride semiconductors", "design": {"semiconductor": "GaN", "face": "(000-1)", "contact": "YC2"}, "name": "YC₂ on GaN(000-1)", "semiconductor": "GaN", "semiconductor_face": "(000-1)", "contact": "YC2", "contact_structure": "relaxed from COD 1532420", "contact_space_group": "I4/mmm", "spin": "none, so any magnetic order is left out", "terminating_element": null, "segregated_element": null, "method": "Periodic cells of alternating semiconductor and contact, each with two interfaces and its own orientation of the contact, which takes the strain. The learned potential PET-MAD chose each cell's endings and arrangement. Our DFT code then relaxed all but the semiconductor's middle in r²SCAN (PAW, 480 eV). A barrier joins r²SCAN's Fermi level to the bulk's HSE06 band edges through the electrostatic potential in that middle, with spin–orbit coupling in the valence edge. It is the named face's, and the interface energy is the mean of that face's and the opposite one's. The interface energy is against the bulk semiconductor and the strained contact, whose strain energy is the learned potential's, at the chemical potentials given, which are in the middle of any range that is left free, and against the pure element for any added atoms. That with no reservoir has each cell at the potentials that favour it least, of those that the two crystals allow. A relaxation has settled once its forces are under 0.12 eV/Å and the next step promises under 0.03 eV, or once they are under 0.35 eV/Å and two steps have gained under 0.03 eV.", "check_against_measurements": {"summary": "This method failed its comparison with measurements on such contacts. Against published electron barriers of 13 contacts on GaN and AlN, it was 1.16 eV off (root mean square), though studies of n-type and p-type layers differ by more than that among themselves. Within one study, the difference between two contacts was 1.00 eV off, which is worse than the 0.42 eV of predicting none. AlGaN₂, BN, most compounds and interface energies are unchecked. That comparison came before the search was made to favour stoichiometric faces, and a rerun of most of its cases was still worse than predicting none. The calculated gaps of GaN and AlN are 3.15 and 5.61 eV, against a measured 3.43 (Liu et al., MRS Proceedings) and 6.02 (Physical Review B 82, 075208, 2010). So these values are this method's, and aren't known to be a real contact's.", "properties": {}}, "notes": ["on this polar face the barrier is rough, as the potential's slope in the semiconductor's middle is followed in a straight line to the face", "every interface is clean and at 0 K; the search lets the outer 3 to 4 Å of each crystal mix, which for a reactive metal can take up most or all of the contact, as that may be only 11 Å thick", "the search is short and can miss the lowest arrangement, and the barriers have no image lowering or band bending", "the k-mesh is shifted to leave out the zone's centre, so states at a band's very edge aren't sampled; a negative barrier means that the Fermi level lies in the band, and its size is rough", "VASP supplied the band edges' small steps from the k-mesh to the true extrema, and the spin–orbit shift", "in choosing the cells, any more or less N than a stoichiometric face has was priced at whichever end of the semiconductor's range of chemical potentials favours it least", "the search could add or remove outer atoms, so the element that meets the contact needn't be the one that usually ends this face"], "electron_barrier_eV": 0.72, "hole_barrier_eV": 2.44, "hse06_band_gap_eV": 3.15, "interface_energy_J_per_m2": 0.91, "interface_energy_with_no_reservoir_J_per_m2": 1.58, "values_are": "means over the cells", "cells_without_a_result": 0, "barrier_standard_error_eV": 0.18, "barrier_standard_error_is": "from these cells' scatter", "chemical_potentials_against_the_elements_eV": {"Ga": -0.65, "N": -0.65, "Y": -0.67, "C": -0.34}, "cells": [{"contact_face": "(211)", "contact_strains_percent": [4.7, -4.0], "area_angstrom2": 52.8, "formula": "C28Ga48N50Y18", "electron_barrier_eV": 0.5, "hole_barrier_eV": 2.65, "interface_energy_J_per_m2": 0.88, "rough_electron_barrier_at_the_opposite_face_eV": 0.76, "k_mesh": [4, 4, 1], "largest_force_eV_per_angstrom": 0.228, "relaxation_settled": true, "thickest_mixed_layer_angstrom": 0.0, "contact_atoms": 46, "contact_atoms_over_3.6_angstrom_from_the_semiconductors": 30, "structure_from_the_learned_potential": {"lattice_angstrom": [[-6.377, 0.0, 0.0], [-1.594, -8.284, 0.0], [-2.228, 1.052, 35.202]], "species": ["Y", "Y", "C", "C", "C", "C", "Y", "Y", "C", "C", "C", "C", "Y", "Y", "N", "N", "Ga", "Ga", "N", "N", "Ga", "N", "Ga", "N", "N", "Ga", "N", "Ga", "Ga", "Ga", "Ga", "Ga", "Ga", "Ga", "N", "N", "N", "N", "N", "N", "Ga", "Ga", "Ga", "Ga", "Ga", "Ga", "N", "N", "N", "N", "N", "N", "Ga", "Ga", "Ga", "Ga", "Ga", "Ga", "N", "N", "N", "N", "N", "N", "Ga", "Ga", "Ga", "Ga", "Ga", "Ga", "N", "N", "N", "N", "N", "N", "Ga", "Ga", "Ga", "Ga", "Ga", "Ga", "N", "N", "N", "N", "N", "N", "Ga", "Ga", "Ga", "Ga", "Ga", "Ga", "N", "N", "N", "N", "N", "N", "Ga", "Ga", "Ga", "Ga", "Ga", "Ga", "N", "N", "N", "N", "N", "N", "Y", "Y", "Y", "Y", "C", "C", "C", "C", "C", "C", "Y", "Y", "C", "C", "Y", "Y", "C", "C", "C", "C", "Y", "Y", "C", "C", "C", "C", "Y", "Y", "C", "C", "C", "C"], "cartesian_positions_angstrom": [[-7.638, -7.798, -14.0], [-6.86, -3.649, -13.904], [-1.512, -1.487, -13.32], [-2.286, -5.662, -13.298], [-1.982, -0.341, -12.963], [-2.736, -4.551, -12.838], [-4.489, -6.54, -11.987], [-3.721, -2.418, -12.033], [-4.8, -0.248, -11.757], [-5.617, -4.274, -11.661], [-6.823, -7.373, -11.504], [-6.101, -3.154, -11.319], [-0.864, -0.914, -10.83], [-1.451, -5.381, -10.685], [-3.092, -6.963, -10.23], [-2.599, -2.147, -10.17], [-3.207, -7.296, -8.34], [-3.055, -1.984, -8.357], [0.024, -0.005, -7.667], [-6.32, -5.625, -8.998], [-6.315, -7.361, -8.144], [-3.155, -0.05, -7.629], [-4.847, -4.738, -8.014], [-4.696, -2.85, -7.578], [-3.156, -5.54, -7.487], [-6.317, -1.914, -7.754], [-1.528, -2.862, -7.425], [-1.256, -4.821, -7.569], [-6.401, -5.505, -5.56], [-4.726, -2.796, -5.498], [-4.777, -8.29, -5.597], [-3.211, -5.539, -5.478], [-1.605, -2.768, -5.443], [0.016, 0.035, -5.514], [-1.641, -4.596, -4.824], [-6.344, -1.834, -4.948], [-6.356, -7.369, -4.911], [-4.79, -4.609, -4.868], [-3.185, -1.82, -4.903], [-3.191, -7.39, -4.919], [-1.594, -4.602, -2.917], [-6.377, -1.841, -2.917], [-6.377, -7.363, -2.917], [-4.783, -4.602, -2.917], [-3.188, -1.841, -2.917], [-3.188, -7.363, -2.917], [-6.377, -5.522, -2.277], [-4.783, -2.761, -2.277], [-4.783, -8.284, -2.277], [-3.188, -5.522, -2.277], [-1.594, -2.761, -2.277], [0.0, 0.0, -2.277], [-6.377, -5.522, -0.32], [-4.783, -2.761, -0.32], [-4.783, -8.284, -0.32], [-3.188, -5.522, -0.32], [-1.594, -2.761, -0.32], [0.0, 0.0, -0.32], [-1.594, -4.602, 0.32], [-6.377, -1.841, 0.32], [-6.377, -7.363, 0.32], [-4.783, -4.602, 0.32], [-3.188, -1.841, 0.32], [-3.188, -7.363, 0.32], [-1.594, -4.602, 2.277], [-6.377, -1.841, 2.277], [-6.377, -7.363, 2.277], [-4.783, -4.602, 2.277], [-3.188, -1.841, 2.277], [-3.188, -7.363, 2.277], [-6.377, -5.522, 2.917], [-4.783, -2.761, 2.917], [-4.783, -8.284, 2.917], [-3.188, -5.522, 2.917], [-1.594, -2.761, 2.917], [0.0, 0.0, 2.917], [-6.375, -5.519, 4.858], [-4.78, -2.755, 4.859], [-4.783, -8.284, 4.856], [-3.191, -5.519, 4.859], [-1.593, -2.756, 4.865], [0.002, -0.001, 4.862], [-1.595, -4.602, 5.508], [-6.373, -1.842, 5.524], [-6.374, -7.362, 5.51], [-4.785, -4.594, 5.512], [-3.189, -1.836, 5.525], [-3.192, -7.364, 5.506], [-1.594, -4.611, 7.438], [-3.198, -7.369, 7.434], [-6.369, -7.358, 7.442], [-4.79, -4.578, 7.445], [-3.197, -1.831, 7.465], [-6.36, -1.845, 7.464], [-3.202, -5.527, 8.073], [-7.973, -8.275, 8.08], [-1.598, -2.764, 8.095], [-6.373, -5.522, 8.098], [-4.784, -8.274, 8.141], [-4.768, -2.754, 8.159], [-3.261, -5.498, 9.976], [-1.599, -2.836, 9.998], [-7.957, -8.279, 9.987], [-6.351, -5.521, 10.024], [-4.775, -8.224, 10.078], [-4.758, -2.75, 10.128], [-1.614, -4.641, 10.695], [-6.364, -1.815, 10.723], [-4.791, -4.604, 10.746], [-3.162, -7.368, 10.8], [-6.416, -7.364, 10.811], [-3.155, -1.787, 10.872], [-1.824, -6.2, 12.342], [-1.414, -1.419, 12.43], [-4.555, -0.663, 12.796], [-5.034, -4.751, 13.058], [-5.804, -2.728, 13.863], [-6.44, -6.917, 14.002], [-3.132, -5.512, 14.336], [-6.23, -1.574, 14.371], [-6.848, -5.735, 14.413], [-2.791, -1.172, 14.546], [-1.417, -3.665, 15.109], [-2.265, -7.83, 15.194], [-3.384, -5.324, 15.628], [-2.619, -1.11, 15.845], [-4.825, -2.244, 16.385], [-5.61, -6.452, 16.485], [-5.672, -0.221, 17.198], [-6.471, -4.361, 17.162], [-7.83, -7.372, 17.541], [-7.038, -3.235, 17.507], [-1.704, -1.134, 18.083], [-2.51, -5.26, 18.003], [-4.325, -7.254, 18.669], [-3.547, -3.111, 18.656], [-4.787, -6.11, 19.049], [-3.997, -1.986, 19.083], [-6.606, -8.099, 19.693], [-5.808, -3.966, 19.671], [-1.217, -5.914, 20.348], [-0.405, -1.805, 20.394], [-1.696, -4.771, 20.674], [-0.894, -0.656, 20.679]]}, "structure_relaxed_in_r2scan": {"lattice_angstrom": [[-6.377, 0.0, 0.0], [-1.594, -8.284, 0.0], [-2.051, 0.976, 35.227]], "species": ["Y", "Y", "C", "C", "C", "C", "Y", "Y", "C", "C", "C", "C", "Y", "Y", "N", "N", "Ga", "Ga", "N", "N", "Ga", "N", "Ga", "N", "N", "Ga", "N", "Ga", "Ga", "Ga", "Ga", "Ga", "Ga", "Ga", "N", "N", "N", "N", "N", "N", "Ga", "Ga", "Ga", "Ga", "Ga", "Ga", "N", "N", "N", "N", "N", "N", "Ga", "Ga", "Ga", "Ga", "Ga", "Ga", "N", "N", "N", "N", "N", "N", "Ga", "Ga", "Ga", "Ga", "Ga", "Ga", "N", "N", "N", "N", "N", "N", "Ga", "Ga", "Ga", "Ga", "Ga", "Ga", "N", "N", "N", "N", "N", "N", "Ga", "Ga", "Ga", "Ga", "Ga", "Ga", "N", "N", "N", "N", "N", "N", "Ga", "Ga", "Ga", "Ga", "Ga", "Ga", "N", "N", "N", "N", "N", "N", "Y", "Y", "Y", "Y", "C", "C", "C", "C", "C", "C", "Y", "Y", "C", "C", "Y", "Y", "C", "C", "C", "C", "Y", "Y", "C", "C", "C", "C", "Y", "Y", "C", "C", "C", "C"], "cartesian_positions_angstrom": [[-7.911, -7.848, -13.986], [-7.135, -3.74, -13.912], [-1.74, -1.596, -13.382], [-2.536, -5.734, -13.329], [-2.228, -0.471, -12.992], [-3.072, -4.618, -12.924], [-4.712, -6.663, -12.035], [-3.992, -2.52, -12.015], [-5.048, -0.345, -11.764], [-5.898, -4.457, -11.632], [-7.038, -7.484, -11.42], [-6.401, -3.305, -11.41], [-1.13, -1.034, -10.806], [-1.8, -5.49, -10.892], [-3.391, -7.034, -10.229], [-2.932, -2.18, -10.173], [-3.248, -7.262, -8.308], [-3.13, -1.925, -8.311], [-0.061, 0.045, -7.531], [-6.352, -5.536, -7.422], [-6.387, -7.385, -7.819], [-3.174, -0.037, -7.566], [-4.771, -4.585, -7.756], [-4.754, -2.734, -7.492], [-3.195, -5.523, -7.421], [-6.375, -1.887, -8.26], [-1.578, -2.763, -7.424], [-1.59, -4.547, -8.245], [-6.386, -5.517, -5.443], [-4.772, -2.715, -5.511], [-4.756, -8.307, -5.56], [-3.168, -5.538, -5.485], [-1.588, -2.761, -5.53], [-0.036, -0.004, -5.541], [-1.595, -4.6, -4.847], [-6.374, -1.827, -4.871], [-6.373, -7.384, -4.899], [-4.774, -4.583, -4.873], [-3.176, -1.831, -4.867], [-3.201, -7.375, -4.866], [-1.594, -4.602, -2.917], [-6.377, -1.841, -2.917], [-6.377, -7.363, -2.917], [-4.783, -4.602, -2.917], [-3.188, -1.841, -2.917], [-3.188, -7.363, -2.917], [-6.377, -5.522, -2.277], [-4.783, -2.761, -2.277], [-4.783, -8.284, -2.277], [-3.188, -5.522, -2.277], [-1.594, -2.761, -2.277], [0.0, 0.0, -2.277], [-6.377, -5.522, -0.32], [-4.783, -2.761, -0.32], [-4.783, -8.284, -0.32], [-3.188, -5.522, -0.32], [-1.594, -2.761, -0.32], [0.0, 0.0, -0.32], [-1.594, -4.602, 0.32], [-6.377, -1.841, 0.32], [-6.377, -7.363, 0.32], [-4.783, -4.602, 0.32], [-3.188, -1.841, 0.32], [-3.188, -7.363, 0.32], [-1.594, -4.602, 2.277], [-6.377, -1.841, 2.277], [-6.377, -7.363, 2.277], [-4.783, -4.602, 2.277], [-3.188, -1.841, 2.277], [-3.188, -7.363, 2.277], [-6.377, -5.522, 2.917], [-4.783, -2.761, 2.917], [-4.783, -8.284, 2.917], [-3.188, -5.522, 2.917], [-1.594, -2.761, 2.917], [0.0, 0.0, 2.917], [-6.375, -5.521, 4.865], [-4.782, -2.755, 4.865], [-4.783, -8.282, 4.866], [-3.192, -5.521, 4.869], [-1.594, -2.756, 4.874], [0.001, 0.002, 4.872], [-1.593, -4.602, 5.496], [-6.373, -1.84, 5.514], [-6.374, -7.361, 5.507], [-4.786, -4.593, 5.502], [-3.192, -1.835, 5.515], [-3.192, -7.364, 5.504], [-1.591, -4.614, 7.441], [-3.197, -7.372, 7.456], [-6.369, -7.363, 7.461], [-4.792, -4.58, 7.452], [-3.204, -1.827, 7.472], [-6.358, -1.839, 7.472], [-3.2, -5.518, 8.051], [-7.97, -8.277, 8.078], [-1.599, -2.763, 8.057], [-6.373, -5.524, 8.095], [-4.784, -8.276, 8.135], [-4.773, -2.758, 8.146], [-3.25, -5.492, 9.974], [-1.606, -2.824, 9.965], [-7.971, -8.29, 10.028], [-6.353, -5.528, 10.052], [-4.764, -8.233, 10.116], [-4.766, -2.759, 10.153], [-1.611, -4.624, 10.68], [-6.385, -1.832, 10.697], [-4.786, -4.613, 10.753], [-3.158, -7.325, 10.725], [-6.416, -7.373, 10.816], [-3.155, -1.802, 10.83], [-1.855, -6.22, 12.361], [-1.396, -1.815, 12.529], [-4.504, -0.747, 12.864], [-5.008, -4.797, 13.088], [-5.811, -2.81, 13.919], [-6.488, -7.001, 14.036], [-3.158, -5.644, 14.363], [-6.214, -1.64, 14.417], [-6.842, -5.802, 14.425], [-2.788, -1.358, 14.561], [-1.453, -3.775, 15.14], [-2.358, -7.938, 15.166], [-3.443, -5.412, 15.65], [-2.666, -1.215, 15.867], [-4.834, -2.376, 16.382], [-5.639, -6.573, 16.499], [-5.76, -0.347, 17.201], [-6.554, -4.5, 17.193], [-7.893, -7.491, 17.53], [-7.082, -3.358, 17.538], [-1.77, -1.234, 18.09], [-2.58, -5.369, 18.006], [-4.375, -7.375, 18.718], [-3.595, -3.239, 18.699], [-4.842, -6.217, 19.044], [-4.067, -2.105, 19.061], [-6.664, -8.234, 19.695], [-5.866, -4.097, 19.711], [-1.279, -6.061, 20.354], [-0.494, -1.934, 20.385], [-1.768, -4.928, 20.682], [-0.962, -0.788, 20.695]]}}, {"contact_face": "(101)", "contact_strains_percent": [5.8, -5.6], "area_angstrom2": 52.8, "formula": "C32Ga53N55Y20", "electron_barrier_eV": 0.58, "hole_barrier_eV": 2.58, "interface_energy_J_per_m2": 0.71, "rough_electron_barrier_at_the_opposite_face_eV": 2.45, "depth_of_the_deepest_atom_whose_bonding_differs_from_the_bulks_angstrom": 5.2, "k_mesh": [4, 4, 1], "largest_force_eV_per_angstrom": 0.247, "relaxation_settled": true, "thickest_mixed_layer_angstrom": 1.2, "contact_atoms": 52, "contact_atoms_over_3.6_angstrom_from_the_semiconductors": 32, "structure_from_the_learned_potential": {"lattice_angstrom": [[-3.188, 5.523, 0.0], [-6.377, -5.523, 0.0], [-1.618, 2.965, 38.505]], "species": ["Y", "Y", "Y", "Y", "C", "C", "C", "C", "C", "C", "C", "C", "Y", "Y", "Y", "N", "Y", "N", "N", "N", "N", "N", "Ga", "Ga", "Ga", "Ga", "N", "Ga", "N", "N", "N", "Ga", "N", "Ga", "Ga", "Ga", "Ga", "N", "Ga", "N", "Ga", "Ga", "Ga", "Ga", "Ga", "Ga", "N", "N", "N", "N", "N", "N", "Ga", "Ga", "Ga", "Ga", "Ga", "Ga", "N", "N", "N", "N", "N", "N", "Ga", "Ga", "Ga", "Ga", "Ga", "Ga", "N", "N", "N", "N", "N", "N", "Ga", "Ga", "Ga", "Ga", "Ga", "Ga", "N", "N", "N", "N", "N", "N", "Ga", "Ga", "Ga", "Ga", "Ga", "Ga", "N", "N", "N", "N", "N", "N", "Ga", "Ga", "Ga", "Ga", "Ga", "Ga", "N", "N", "N", "N", "N", "N", "Ga", "Ga", "Ga", "Ga", "Ga", "Ga", "N", "N", "N", "N", "N", "N", "Y", "Y", "Y", "Y", "C", "C", "C", "C", "C", "C", "C", "C", "Y", "Y", "Y", "Y", "C", "C", "C", "C", "C", "C", "C", "C", "Y", "Y", "Y", "Y", "C", "C", "C", "C", "C", "C", "C", "C"], "cartesian_positions_angstrom": [[-8.347, -1.639, -16.595], [-5.237, -3.062, -16.591], [-2.002, -0.26, -16.602], [-5.188, 1.121, -16.551], [-6.07, -0.871, -15.4], [-2.922, 1.982, -15.297], [-2.924, -2.216, -15.372], [-6.304, -5.335, -15.084], [-6.556, -1.888, -14.696], [-3.414, -3.224, -14.738], [-3.374, 0.991, -14.632], [-3.594, 4.912, -14.168], [-7.401, 0.328, -13.657], [-4.289, -1.023, -13.593], [-7.57, -3.636, -13.405], [-4.039, 4.244, -13.209], [-5.01, 2.42, -12.095], [-5.494, 0.231, -11.985], [-3.783, -2.166, -11.653], [-7.105, -2.349, -11.468], [-2.286, 0.668, -11.395], [-8.585, 0.554, -11.643], [-3.833, 5.109, -11.326], [-5.322, -3.119, -11.026], [-3.782, -0.435, -10.753], [-6.966, -0.484, -10.956], [-3.813, 3.447, -10.394], [-8.548, -3.165, -10.46], [-5.306, -3.161, -9.08], [-3.843, -0.393, -8.844], [-6.965, -0.362, -9.042], [-3.794, 3.43, -8.436], [-8.458, -3.158, -8.436], [-8.542, 0.562, -8.521], [-3.921, -2.21, -7.936], [-5.44, 0.444, -7.908], [-6.809, -2.185, -8.359], [-0.419, -0.261, -7.644], [-2.381, 0.512, -7.776], [-5.26, 2.491, -7.609], [-6.332, -0.002, -5.609], [-4.894, 2.704, -5.594], [-4.784, -2.719, -5.62], [-3.182, 0.035, -5.539], [-7.966, -2.757, -5.23], [-0.016, -0.034, -5.62], [-7.989, 0.904, -4.975], [-3.19, -1.815, -4.853], [-6.378, -1.825, -4.868], [-4.775, 0.929, -4.835], [-3.238, 3.645, -4.984], [-1.531, 0.925, -4.855], [-7.971, 0.92, -2.917], [-3.188, -1.841, -2.917], [-6.377, -1.841, -2.917], [-4.783, 0.92, -2.917], [-3.188, 3.682, -2.917], [-1.594, 0.92, -2.917], [-6.377, 0.0, -2.277], [-4.783, 2.761, -2.277], [-4.783, -2.761, -2.277], [-3.188, 0.0, -2.277], [-7.971, -2.761, -2.277], [0.0, 0.0, -2.277], [-6.377, 0.0, -0.32], [-4.783, 2.761, -0.32], [-4.783, -2.761, -0.32], [-3.188, 0.0, -0.32], [-7.971, -2.761, -0.32], [0.0, 0.0, -0.32], [-7.971, 0.92, 0.32], [-3.188, -1.841, 0.32], [-6.377, -1.841, 0.32], [-4.783, 0.92, 0.32], [-3.188, 3.682, 0.32], [-1.594, 0.92, 0.32], [-7.971, 0.92, 2.277], [-3.188, -1.841, 2.277], [-6.377, -1.841, 2.277], [-4.783, 0.92, 2.277], [-3.188, 3.682, 2.277], [-1.594, 0.92, 2.277], [-6.377, 0.0, 2.917], [-4.783, 2.761, 2.917], [-4.783, -2.761, 2.917], [-3.188, 0.0, 2.917], [-7.971, -2.761, 2.917], [0.0, 0.0, 2.917], [-6.378, 0.002, 4.863], [-4.78, 2.768, 4.863], [-4.78, -2.76, 4.863], [-3.188, 0.002, 4.864], [-7.973, -2.754, 4.866], [0.003, 0.001, 4.862], [-7.972, 0.923, 5.517], [-3.188, -1.84, 5.512], [-6.373, -1.84, 5.51], [-4.786, 0.925, 5.503], [-3.191, 3.688, 5.526], [-1.59, 0.923, 5.5], [-1.577, 0.931, 7.433], [-4.794, 0.936, 7.437], [-6.37, -1.85, 7.449], [-7.979, 0.929, 7.459], [-3.181, -1.846, 7.454], [-3.198, 3.691, 7.477], [-3.186, 0.019, 8.051], [-1.594, 2.762, 8.085], [-6.386, -0.004, 8.095], [-4.772, -2.759, 8.124], [-4.789, 2.751, 8.129], [-6.375, -5.504, 8.14], [-3.176, 0.066, 9.947], [-6.39, -0.084, 10.004], [-1.613, 2.763, 10.01], [-4.718, -2.709, 10.068], [-4.798, 2.745, 10.088], [-6.385, -5.51, 10.093], [-3.196, 3.681, 10.655], [-3.147, -1.763, 10.719], [-6.385, -1.887, 10.739], [-4.804, 0.855, 10.793], [-1.604, 0.959, 10.823], [-7.955, 0.953, 10.892], [-6.327, -3.483, 12.518], [-6.288, 0.858, 12.678], [-3.091, -0.508, 12.692], [-3.084, 3.581, 12.881], [-4.042, -2.491, 13.768], [-7.172, -1.116, 13.808], [-0.826, 0.223, 13.843], [-4.007, 1.656, 13.87], [-4.522, -3.498, 14.438], [-7.59, -2.156, 14.468], [-4.5, 0.613, 14.492], [-1.336, -0.766, 14.542], [-5.395, -1.321, 15.693], [-5.409, 2.814, 15.71], [-2.201, 1.436, 15.712], [-8.58, 0.092, 15.724], [-6.312, 0.887, 16.984], [-3.105, 3.659, 16.959], [-3.119, -0.482, 16.987], [-6.298, -3.259, 16.99], [-6.795, -0.148, 17.58], [-3.609, 2.637, 17.565], [-3.602, -1.521, 17.575], [-6.8, -4.288, 17.584], [-1.327, -0.707, 18.846], [-4.511, -3.448, 18.842], [-7.705, -2.069, 18.831], [-4.508, 0.697, 18.823], [-5.427, 2.862, 20.112], [-8.622, 0.143, 20.054], [-2.231, 1.518, 20.079], [-5.404, -1.238, 20.061], [-5.916, 1.819, 20.706], [-2.712, 4.639, 20.698], [-2.711, 0.486, 20.691], [-5.923, -2.24, 20.69]]}, "structure_relaxed_in_r2scan": {"lattice_angstrom": [[-3.188, 5.523, 0.0], [-6.377, -5.523, 0.0], [-1.409, 3.16, 38.446]], "species": ["Y", "Y", "Y", "Y", "C", "C", "C", "C", "C", "C", "C", "C", "Y", "Y", "Y", "N", "Y", "N", "N", "N", "N", "N", "Ga", "Ga", "Ga", "Ga", "N", "Ga", "N", "N", "N", "Ga", "N", "Ga", "Ga", "Ga", "Ga", "N", "Ga", "N", "Ga", "Ga", "Ga", "Ga", "Ga", "Ga", "N", "N", "N", "N", "N", "N", "Ga", "Ga", "Ga", "Ga", "Ga", "Ga", "N", "N", "N", "N", "N", "N", "Ga", "Ga", "Ga", "Ga", "Ga", "Ga", "N", "N", "N", "N", "N", "N", "Ga", "Ga", "Ga", "Ga", "Ga", "Ga", "N", "N", "N", "N", "N", "N", "Ga", "Ga", "Ga", "Ga", "Ga", "Ga", "N", "N", "N", "N", "N", "N", "Ga", "Ga", "Ga", "Ga", "Ga", "Ga", "N", "N", "N", "N", "N", "N", "Ga", "Ga", "Ga", "Ga", "Ga", "Ga", "N", "N", "N", "N", "N", "N", "Y", "Y", "Y", "Y", "C", "C", "C", "C", "C", "C", "C", "C", "Y", "Y", "Y", "Y", "C", "C", "C", "C", "C", "C", "C", "C", "Y", "Y", "Y", "Y", "C", "C", "C", "C", "C", "C", "C", "C"], "cartesian_positions_angstrom": [[-8.539, -1.782, -16.568], [-5.502, -3.292, -16.567], [-2.203, -0.431, -16.582], [-5.426, 0.952, -16.506], [-6.289, -0.992, -15.368], [-3.128, 1.826, -15.29], [-3.174, -2.395, -15.347], [-6.494, -5.497, -15.076], [-6.764, -2.029, -14.707], [-3.673, -3.402, -14.722], [-3.583, 0.818, -14.656], [-3.805, 4.731, -14.179], [-7.637, 0.159, -13.551], [-4.51, -1.159, -13.532], [-7.75, -3.802, -13.364], [-4.277, 4.063, -13.241], [-5.263, 2.291, -12.062], [-5.782, 0.094, -11.997], [-4.035, -2.303, -11.613], [-7.351, -2.435, -11.531], [-2.581, 0.556, -11.529], [-8.877, 0.479, -11.626], [-4.118, 5.013, -11.33], [-5.6, -3.208, -10.906], [-3.993, -0.568, -10.727], [-7.214, -0.617, -10.852], [-4.099, 3.353, -10.456], [-8.808, -3.273, -10.545], [-5.59, -3.226, -8.946], [-4.044, -0.521, -8.843], [-7.194, -0.504, -8.956], [-3.998, 3.288, -8.48], [-8.756, -3.366, -8.662], [-8.762, 0.463, -8.498], [-4.1, -2.309, -7.927], [-5.63, 0.322, -7.887], [-7.209, -2.381, -8.015], [-0.631, -0.405, -7.69], [-2.559, 0.41, -7.823], [-5.449, 2.381, -7.625], [-6.343, -0.044, -5.556], [-4.898, 2.69, -5.593], [-4.797, -2.715, -5.527], [-3.193, 0.052, -5.522], [-7.892, -2.737, -5.57], [-0.097, -0.083, -5.577], [-8.013, 0.885, -4.981], [-3.182, -1.816, -4.842], [-6.366, -1.832, -4.788], [-4.798, 0.924, -4.821], [-3.231, 3.609, -4.959], [-1.564, 0.944, -4.845], [-7.971, 0.92, -2.917], [-3.188, -1.841, -2.917], [-6.377, -1.841, -2.917], [-4.783, 0.92, -2.917], [-3.188, 3.682, -2.917], [-1.594, 0.92, -2.917], [-6.377, 0.0, -2.277], [-4.783, 2.761, -2.277], [-4.783, -2.761, -2.277], [-3.188, 0.0, -2.277], [-7.971, -2.761, -2.277], [0.0, 0.0, -2.277], [-6.377, 0.0, -0.32], [-4.783, 2.761, -0.32], [-4.783, -2.761, -0.32], [-3.188, 0.0, -0.32], [-7.971, -2.761, -0.32], [0.0, 0.0, -0.32], [-7.971, 0.92, 0.32], [-3.188, -1.841, 0.32], [-6.377, -1.841, 0.32], [-4.783, 0.92, 0.32], [-3.188, 3.682, 0.32], [-1.594, 0.92, 0.32], [-7.971, 0.92, 2.277], [-3.188, -1.841, 2.277], [-6.377, -1.841, 2.277], [-4.783, 0.92, 2.277], [-3.188, 3.682, 2.277], [-1.594, 0.92, 2.277], [-6.377, 0.0, 2.917], [-4.783, 2.761, 2.917], [-4.783, -2.761, 2.917], [-3.188, 0.0, 2.917], [-7.971, -2.761, 2.917], [0.0, 0.0, 2.917], [-6.38, -0.002, 4.861], [-4.782, 2.764, 4.862], [-4.781, -2.763, 4.862], [-3.189, -0.002, 4.862], [-7.975, -2.758, 4.865], [0.002, -0.003, 4.861], [-7.973, 0.92, 5.518], [-3.188, -1.842, 5.515], [-6.374, -1.842, 5.512], [-4.787, 0.92, 5.505], [-3.192, 3.684, 5.527], [-1.591, 0.92, 5.501], [-1.576, 0.927, 7.436], [-4.792, 0.932, 7.441], [-6.37, -1.853, 7.452], [-7.979, 0.924, 7.463], [-3.178, -1.849, 7.46], [-3.198, 3.687, 7.482], [-3.184, 0.017, 8.053], [-1.594, 2.759, 8.081], [-6.384, -0.007, 8.096], [-4.771, -2.761, 8.114], [-4.787, 2.747, 8.127], [-6.375, -5.508, 8.138], [-3.17, 0.055, 9.957], [-6.388, -0.089, 10.013], [-1.61, 2.752, 10.017], [-4.722, -2.718, 10.066], [-4.799, 2.732, 10.1], [-6.384, -5.512, 10.105], [-3.192, 3.675, 10.664], [-3.149, -1.77, 10.71], [-6.384, -1.897, 10.734], [-4.802, 0.841, 10.804], [-1.6, 0.949, 10.819], [-7.953, 0.96, 10.869], [-6.328, -3.461, 12.553], [-6.318, 0.836, 12.698], [-3.145, -0.529, 12.705], [-3.104, 3.555, 12.89], [-4.035, -2.477, 13.778], [-7.193, -1.1, 13.816], [-0.817, 0.219, 13.856], [-4.017, 1.646, 13.916], [-4.533, -3.5, 14.428], [-7.6, -2.177, 14.448], [-4.529, 0.595, 14.51], [-1.372, -0.766, 14.516], [-5.428, -1.345, 15.632], [-5.426, 2.822, 15.679], [-2.187, 1.453, 15.684], [-8.571, 0.112, 15.686], [-6.332, 0.911, 16.968], [-3.13, 3.679, 16.923], [-3.132, -0.468, 16.994], [-6.306, -3.252, 16.998], [-6.798, -0.137, 17.547], [-3.612, 2.653, 17.538], [-3.622, -1.511, 17.553], [-6.818, -4.288, 17.568], [-1.319, -0.704, 18.848], [-4.544, -3.464, 18.848], [-7.737, -2.051, 18.811], [-4.54, 0.72, 18.804], [-5.466, 2.862, 20.101], [-8.646, 0.16, 20.022], [-2.226, 1.54, 20.05], [-5.412, -1.206, 20.032], [-5.943, 1.827, 20.722], [-2.723, 4.636, 20.67], [-2.711, 0.515, 20.665], [-5.937, -2.214, 20.652]]}}, {"contact_face": "(103)", "contact_strains_percent": [0.9, 0.1], "area_angstrom2": 70.4, "formula": "C37Ga64N69Y24", "electron_barrier_eV": 1.07, "hole_barrier_eV": 2.08, "interface_energy_J_per_m2": 1.15, "rough_electron_barrier_at_the_opposite_face_eV": 0.36, "depth_of_the_deepest_atom_whose_bonding_differs_from_the_bulks_angstrom": 5.2, "k_mesh": [4, 4, 1], "largest_force_eV_per_angstrom": 0.25, "relaxation_settled": true, "thickest_mixed_layer_angstrom": 1.1, "contact_atoms": 61, "contact_atoms_over_3.6_angstrom_from_the_semiconductors": 39, "structure_from_the_learned_potential": {"lattice_angstrom": [[6.377, 5.523, 0.0], [-6.377, 5.523, 0.0], [-0.7, 3.527, 35.092]], "species": ["C", "C", "C", "Y", "Y", "Y", "C", "C", "C", "C", "C", "Y", "Y", "C", "N", "Y", "N", "N", "N", "N", "Y", "Y", "Ga", "Ga", "N", "N", "N", "Ga", "N", "N", "Ga", "N", "N", "N", "Ga", "Ga", "Ga", "Ga", "Ga", "Ga", "Ga", "Ga", "Ga", "Ga", "Ga", "Ga", "N", "N", "N", "N", "N", "N", "N", "N", "Ga", "Ga", "Ga", "Ga", "Ga", "Ga", "Ga", "Ga", "N", "N", "N", "N", "N", "N", "N", "N", "Ga", "Ga", "Ga", "Ga", "Ga", "Ga", "Ga", "Ga", "N", "N", "N", "N", "N", "N", "N", "N", "Ga", "Ga", "Ga", "Ga", "Ga", "Ga", "Ga", "Ga", "N", "N", "N", "N", "N", "N", "N", "N", "Ga", "Ga", "Ga", "Ga", "Ga", "Ga", "Ga", "Ga", "N", "N", "N", "N", "N", "N", "N", "N", "Ga", "Ga", "Ga", "Ga", "Ga", "Ga", "Ga", "Ga", "N", "N", "N", "N", "N", "N", "N", "N", "Ga", "Ga", "Ga", "Ga", "Ga", "Ga", "Ga", "Ga", "N", "N", "N", "N", "N", "N", "N", "N", "C", "Y", "Y", "Y", "Y", "C", "C", "C", "C", "C", "C", "Y", "Y", "C", "C", "C", "Y", "C", "C", "C", "Y", "Y", "Y", "C", "C", "C", "C", "C", "C", "Y", "Y", "Y", "C", "C", "C", "C", "C", "C", "Y", "Y", "Y", "C", "C", "C"], "cartesian_positions_angstrom": [[-4.58, 6.275, -13.693], [1.714, 8.303, -13.401], [1.607, 4.697, -13.67], [-0.326, 6.518, -13.49], [-0.332, 10.123, -13.478], [-0.061, 2.687, -13.367], [4.254, 6.361, -12.935], [-1.894, 4.575, -12.73], [-1.525, 8.252, -12.08], [5.038, 6.412, -11.931], [-0.918, 4.64, -11.903], [3.251, 8.159, -11.326], [-3.477, 6.367, -11.444], [-2.122, 8.827, -11.073], [1.336, 2.51, -11.435], [1.791, 4.686, -11.288], [-5.054, 5.344, -9.958], [3.765, 3.941, -10.102], [1.63, 6.759, -10.217], [-4.136, 4.301, -10.209], [0.262, 8.447, -10.177], [-0.04, 1.529, -10.134], [-3.305, 3.752, -8.448], [1.534, 6.401, -8.272], [-1.75, 2.725, -9.112], [1.545, 2.737, -7.684], [1.545, 8.313, -7.58], [-0.34, 3.576, -7.781], [-0.052, 5.473, -7.544], [-0.095, 0.176, -7.386], [3.233, 3.737, -8.156], [-1.644, 8.288, -7.468], [3.138, 5.586, -7.495], [-3.128, 5.429, -7.498], [4.633, 6.824, -7.648], [-1.612, 6.421, -8.52], [-4.722, 6.308, -7.999], [-0.082, 9.326, -7.358], [-3.153, 5.474, -5.541], [-1.672, 8.214, -5.481], [-1.56, 2.772, -5.564], [-0.007, 5.537, -5.561], [1.676, 8.251, -5.52], [-0.011, 0.108, -5.377], [1.587, 2.767, -5.552], [3.153, 5.509, -5.5], [-4.737, 6.456, -4.903], [3.164, 3.674, -4.902], [-3.164, 3.665, -4.878], [-1.598, 6.413, -4.877], [0.003, 9.207, -5.028], [4.737, 6.441, -4.837], [0.033, 3.697, -4.878], [1.579, 6.445, -4.895], [-4.783, 6.443, -2.917], [3.188, 3.682, -2.917], [-3.188, 3.682, -2.917], [-1.594, 6.443, -2.917], [0.0, 9.204, -2.917], [4.783, 6.443, -2.917], [0.0, 3.682, -2.917], [1.594, 6.443, -2.917], [-3.188, 5.522, -2.277], [-1.594, 8.284, -2.277], [-1.594, 2.761, -2.277], [0.0, 5.522, -2.277], [1.594, 8.284, -2.277], [0.0, 0.0, -2.277], [1.594, 2.761, -2.277], [3.188, 5.522, -2.277], [-3.188, 5.522, -0.32], [-1.594, 8.284, -0.32], [-1.594, 2.761, -0.32], [0.0, 5.522, -0.32], [1.594, 8.284, -0.32], [0.0, 0.0, -0.32], [1.594, 2.761, -0.32], [3.188, 5.522, -0.32], [-4.783, 6.443, 0.32], [3.188, 3.682, 0.32], [-3.188, 3.682, 0.32], [-1.594, 6.443, 0.32], [0.0, 9.204, 0.32], [4.783, 6.443, 0.32], [0.0, 3.682, 0.32], [1.594, 6.443, 0.32], [-4.783, 6.443, 2.277], [3.188, 3.682, 2.277], [-3.188, 3.682, 2.277], [-1.594, 6.443, 2.277], [0.0, 9.204, 2.277], [4.783, 6.443, 2.277], [0.0, 3.682, 2.277], [1.594, 6.443, 2.277], [-3.188, 5.522, 2.917], [-1.594, 8.284, 2.917], [-1.594, 2.761, 2.917], [0.0, 5.522, 2.917], [1.594, 8.284, 2.917], [0.0, 0.0, 2.917], [1.594, 2.761, 2.917], [3.188, 5.522, 2.917], [-3.181, 5.521, 4.862], [-1.587, 8.284, 4.865], [-1.595, 2.765, 4.866], [0.0, 5.521, 4.867], [1.594, 8.288, 4.87], [-0.002, 0.003, 4.867], [1.59, 2.768, 4.861], [3.188, 5.531, 4.864], [-4.776, 6.448, 5.489], [3.19, 3.684, 5.493], [-3.188, 3.682, 5.518], [-1.592, 6.444, 5.514], [-0.0, 9.209, 5.519], [4.78, 6.449, 5.514], [-0.004, 3.681, 5.528], [1.59, 6.444, 5.51], [3.2, 3.688, 7.421], [-4.755, 6.444, 7.417], [4.779, 6.464, 7.459], [1.576, 6.44, 7.456], [-1.589, 6.432, 7.46], [-3.191, 3.678, 7.469], [-0.025, 3.689, 7.48], [0.006, 9.216, 7.471], [0.022, 0.04, 8.063], [-1.603, 8.289, 8.094], [3.181, 5.512, 8.079], [1.604, 2.768, 8.079], [-3.19, 5.519, 8.107], [1.592, 8.277, 8.108], [-0.002, 5.519, 8.133], [-1.61, 2.763, 8.16], [0.1, 0.127, 9.976], [-1.578, 8.19, 10.022], [3.145, 5.526, 9.992], [1.655, 2.74, 9.974], [-3.128, 5.542, 10.059], [1.58, 8.275, 10.054], [-0.033, 5.601, 10.104], [-1.71, 2.703, 10.135], [0.013, 9.297, 10.606], [4.758, 6.374, 10.711], [-1.605, 6.445, 10.75], [-0.033, 3.653, 10.661], [1.606, 6.442, 10.73], [-4.698, 6.481, 10.811], [-3.244, 3.695, 10.809], [3.175, 3.69, 10.879], [0.176, 3.551, 12.016], [5.032, 4.574, 12.126], [2.174, 2.437, 12.842], [-4.253, 4.415, 12.739], [2.046, 6.208, 12.99], [0.41, 4.299, 13.08], [0.106, 8.399, 13.399], [0.196, 0.437, 13.449], [1.019, 8.076, 14.255], [0.986, 4.432, 14.312], [-5.32, 6.224, 14.381], [-0.695, 2.587, 14.785], [-0.826, 6.212, 14.735], [3.698, 6.238, 14.856], [-2.776, 4.387, 14.74], [-2.731, 8.095, 14.818], [-0.754, 9.926, 15.149], [-2.189, 4.399, 15.914], [-2.175, 8.081, 16.005], [4.27, 6.279, 16.039], [2.271, 4.432, 16.351], [2.373, 8.073, 16.397], [-3.998, 6.263, 16.455], [0.51, 9.917, 16.98], [0.441, 2.576, 16.879], [0.341, 6.266, 16.751], [1.167, 9.964, 18.084], [1.095, 2.557, 17.994], [1.014, 6.263, 17.856], [-0.956, 4.403, 18.157], [-0.932, 8.101, 18.179], [5.498, 6.262, 18.284], [3.498, 4.426, 18.494], [-2.85, 2.567, 18.506], [-2.784, 6.254, 18.58], [4.119, 4.466, 19.639], [-2.236, 2.542, 19.657], [-2.144, 6.253, 19.705], [-4.05, 4.434, 20.112], [2.368, 2.543, 20.103], [2.213, 6.276, 19.834], [0.383, 4.377, 20.326], [0.33, 8.143, 20.27], [0.409, 0.778, 20.531]]}, "structure_relaxed_in_r2scan": {"lattice_angstrom": [[6.377, 5.523, 0.0], [-6.377, 5.523, 0.0], [-0.697, 3.554, 35.177]], "species": ["C", "C", "C", "Y", "Y", "Y", "C", "C", "C", "C", "C", "Y", "Y", "C", "N", "Y", "N", "N", "N", "N", "Y", "Y", "Ga", "Ga", "N", "N", "N", "Ga", "N", "N", "Ga", "N", "N", "N", "Ga", "Ga", "Ga", "Ga", "Ga", "Ga", "Ga", "Ga", "Ga", "Ga", "Ga", "Ga", "N", "N", "N", "N", "N", "N", "N", "N", "Ga", "Ga", "Ga", "Ga", "Ga", "Ga", "Ga", "Ga", "N", "N", "N", "N", "N", "N", "N", "N", "Ga", "Ga", "Ga", "Ga", "Ga", "Ga", "Ga", "Ga", "N", "N", "N", "N", "N", "N", "N", "N", "Ga", "Ga", "Ga", "Ga", "Ga", "Ga", "Ga", "Ga", "N", "N", "N", "N", "N", "N", "N", "N", "Ga", "Ga", "Ga", "Ga", "Ga", "Ga", "Ga", "Ga", "N", "N", "N", "N", "N", "N", "N", "N", "Ga", "Ga", "Ga", "Ga", "Ga", "Ga", "Ga", "Ga", "N", "N", "N", "N", "N", "N", "N", "N", "Ga", "Ga", "Ga", "Ga", "Ga", "Ga", "Ga", "Ga", "N", "N", "N", "N", "N", "N", "N", "N", "C", "Y", "Y", "Y", "Y", "C", "C", "C", "C", "C", "C", "Y", "Y", "C", "C", "C", "Y", "C", "C", "C", "Y", "Y", "Y", "C", "C", "C", "C", "C", "C", "Y", "Y", "Y", "C", "C", "C", "C", "C", "C", "Y", "Y", "Y", "C", "C", "C"], "cartesian_positions_angstrom": [[-4.671, 6.373, -13.727], [1.656, 8.311, -13.436], [1.552, 4.673, -13.719], [-0.386, 6.577, -13.559], [-0.407, 10.183, -13.589], [-0.122, 2.711, -13.432], [4.199, 6.387, -13.068], [-1.924, 4.636, -12.826], [-1.642, 8.318, -12.194], [4.978, 6.466, -12.042], [-0.954, 4.7, -11.986], [3.197, 8.169, -11.494], [-3.596, 6.406, -11.524], [-2.181, 8.882, -11.141], [1.233, 2.555, -11.286], [1.773, 4.694, -11.353], [-5.05, 5.296, -9.933], [3.821, 3.971, -10.106], [1.666, 6.756, -10.232], [-4.072, 4.324, -10.22], [0.262, 8.472, -10.454], [-0.16, 1.394, -10.195], [-3.269, 3.792, -8.466], [1.579, 6.498, -8.315], [-1.638, 2.775, -8.995], [1.575, 2.78, -7.655], [1.599, 8.36, -7.543], [-0.17, 3.685, -7.986], [-0.02, 5.533, -7.564], [-0.088, 0.196, -7.384], [3.267, 3.77, -8.172], [-1.641, 8.323, -7.409], [3.156, 5.613, -7.502], [-3.117, 5.48, -7.499], [4.655, 6.872, -7.579], [-1.606, 6.518, -8.485], [-4.717, 6.342, -8.033], [-0.082, 9.361, -7.79], [-3.148, 5.494, -5.549], [-1.62, 8.269, -5.481], [-1.589, 2.739, -5.527], [-0.007, 5.547, -5.578], [1.635, 8.293, -5.548], [-0.009, 0.036, -5.415], [1.589, 2.764, -5.561], [3.143, 5.516, -5.511], [-4.752, 6.453, -4.896], [3.159, 3.68, -4.885], [-3.172, 3.678, -4.863], [-1.59, 6.435, -4.874], [0.013, 9.203, -4.894], [4.748, 6.401, -4.806], [0.013, 3.694, -4.891], [1.575, 6.461, -4.893], [-4.783, 6.443, -2.917], [3.188, 3.682, -2.917], [-3.188, 3.682, -2.917], [-1.594, 6.443, -2.917], [0.0, 9.204, -2.917], [4.783, 6.443, -2.917], [0.0, 3.682, -2.917], [1.594, 6.443, -2.917], [-3.188, 5.522, -2.277], [-1.594, 8.284, -2.277], [-1.594, 2.761, -2.277], [0.0, 5.522, -2.277], [1.594, 8.284, -2.277], [0.0, 0.0, -2.277], [1.594, 2.761, -2.277], [3.188, 5.522, -2.277], [-3.188, 5.522, -0.32], [-1.594, 8.284, -0.32], [-1.594, 2.761, -0.32], [0.0, 5.522, -0.32], [1.594, 8.284, -0.32], [0.0, 0.0, -0.32], [1.594, 2.761, -0.32], [3.188, 5.522, -0.32], [-4.783, 6.443, 0.32], [3.188, 3.682, 0.32], [-3.188, 3.682, 0.32], [-1.594, 6.443, 0.32], [0.0, 9.204, 0.32], [4.783, 6.443, 0.32], [0.0, 3.682, 0.32], [1.594, 6.443, 0.32], [-4.783, 6.443, 2.277], [3.188, 3.682, 2.277], [-3.188, 3.682, 2.277], [-1.594, 6.443, 2.277], [0.0, 9.204, 2.277], [4.783, 6.443, 2.277], [0.0, 3.682, 2.277], [1.594, 6.443, 2.277], [-3.188, 5.522, 2.917], [-1.594, 8.284, 2.917], [-1.594, 2.761, 2.917], [0.0, 5.522, 2.917], [1.594, 8.284, 2.917], [0.0, 0.0, 2.917], [1.594, 2.761, 2.917], [3.188, 5.522, 2.917], [-3.182, 5.517, 4.87], [-1.588, 8.28, 4.874], [-1.597, 2.762, 4.875], [-0.0, 5.517, 4.876], [1.593, 8.285, 4.877], [-0.002, 0.0, 4.877], [1.588, 2.766, 4.868], [3.188, 5.529, 4.871], [-4.774, 6.447, 5.483], [3.188, 3.682, 5.484], [-3.189, 3.679, 5.513], [-1.591, 6.439, 5.507], [0.001, 9.206, 5.514], [4.78, 6.447, 5.51], [-0.005, 3.678, 5.525], [1.591, 6.441, 5.505], [3.194, 3.685, 7.424], [-4.751, 6.444, 7.424], [4.776, 6.462, 7.471], [1.58, 6.439, 7.464], [-1.59, 6.425, 7.469], [-3.193, 3.673, 7.48], [-0.025, 3.684, 7.492], [0.009, 9.21, 7.482], [0.023, 0.037, 8.041], [-1.606, 8.285, 8.065], [3.181, 5.508, 8.07], [1.604, 2.767, 8.074], [-3.189, 5.513, 8.095], [1.594, 8.271, 8.108], [0.003, 5.517, 8.125], [-1.612, 2.761, 8.156], [0.112, 0.127, 9.964], [-1.585, 8.194, 10.008], [3.14, 5.517, 10.007], [1.66, 2.726, 9.992], [-3.13, 5.528, 10.08], [1.576, 8.272, 10.09], [-0.017, 5.598, 10.119], [-1.72, 2.702, 10.156], [-0.008, 9.286, 10.554], [4.761, 6.372, 10.681], [-1.593, 6.446, 10.72], [-0.034, 3.636, 10.652], [1.612, 6.432, 10.762], [-4.693, 6.482, 10.784], [-3.253, 3.694, 10.821], [3.196, 3.675, 10.849], [0.115, 3.547, 12.023], [5.076, 4.588, 12.118], [2.278, 2.511, 12.897], [-4.2, 4.47, 12.868], [2.224, 6.301, 13.068], [0.435, 4.258, 13.058], [0.07, 8.528, 13.416], [0.191, 0.494, 13.444], [1.055, 8.089, 14.156], [0.957, 4.568, 14.263], [-5.312, 6.345, 14.348], [-0.694, 2.63, 14.813], [-0.774, 6.397, 14.767], [3.669, 6.351, 14.981], [-2.734, 4.507, 14.806], [-2.777, 8.203, 14.898], [-0.818, 10.044, 15.118], [-2.136, 4.507, 15.976], [-2.173, 8.173, 16.074], [4.324, 6.401, 16.152], [2.346, 4.561, 16.307], [2.427, 8.145, 16.269], [-3.947, 6.391, 16.362], [0.504, 10.016, 16.957], [0.482, 2.697, 16.902], [0.378, 6.393, 16.803], [1.164, 10.047, 18.046], [1.109, 2.647, 18.021], [1.022, 6.357, 17.915], [-0.93, 4.511, 18.23], [-0.95, 8.194, 18.216], [5.501, 6.354, 18.274], [3.469, 4.521, 18.476], [-2.92, 2.674, 18.464], [-2.824, 6.334, 18.596], [4.075, 4.551, 19.625], [-2.324, 2.607, 19.601], [-2.201, 6.31, 19.725], [-4.174, 4.523, 20.188], [2.276, 2.595, 20.221], [2.137, 6.299, 19.962], [0.333, 4.431, 20.313], [0.293, 8.208, 20.282], [0.377, 0.856, 20.541]]}}], "notes_on_the_results": {"notes": ["the search could add or remove atoms at the chemical potentials given, as if from a reservoir, and the interface energy includes what that gained; had the two crystals been their only source, with pure elements left over, the same cells would give 1.58 J/m², or less if those elements reacted in turn"]}, "run_times": ["structure search with the learned potential PET-MAD, 6 runs (107 to 202 atoms): 370 to 813 s each on 16 vCPUs (Intel Xeon).", "r²SCAN relaxation in our DFT code, 3 runs (144 to 194 atoms): 373 to 650 s each on 16 vCPUs (AMD EPYC).", "r²SCAN single point in our DFT code (144 atoms): 511 s on 16 vCPUs (Intel Xeon).", "r²SCAN single point in our DFT code, 2 runs (160 to 194 atoms): 130 to 200 s each on 16 vCPUs (AMD EPYC)."]}